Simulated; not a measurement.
{"formula": "Ca2NbNi3As4", "space_group": "P-4m2", "property": "electric field gradients and quadrupole couplings", "method": {"name": "r²SCAN", "program": "our DFT code", "known_error": "In our tests on 74 crystals, 83 quadrupole couplings of various elements lay typically 10% from the measured ones, and within 25% four times in five, though small ones can be far off."}, "notes": ["The gradients are for atoms at rest. Vzz is the tensor's principal value of largest size. A coupling is the size of eQVzz/h, for the isotope's tabulated quadrupole moment Q (Stone, IAEA, INDC(NDS)-0833, 2021). A site's number counts its element's sites in the structure's order."], "caution": "Some of these results are doubtful; see the notes after them.", "values": {"sites": {"Ca": {"Vzz_1e21_V_per_m2": 0.19, "asymmetry": 0.02, "isotope": "43Ca", "quadrupole_coupling_size_MHz": 0.19, "highest_NQR_line_MHz": 0.041}, "Nb": {"Vzz_1e21_V_per_m2": -1.35, "asymmetry": 0.0, "isotope": "93Nb", "quadrupole_coupling_size_MHz": 10.5, "highest_NQR_line_MHz": 1.74}, "Ni1": {"Vzz_1e21_V_per_m2": 0.88, "asymmetry": 0.0, "isotope": "61Ni", "quadrupole_coupling_size_MHz": 3.46, "highest_NQR_line_MHz": 1.73}, "Ni2": {"Vzz_1e21_V_per_m2": 1.79, "asymmetry": 0.91, "isotope": "61Ni", "quadrupole_coupling_size_MHz": 7.02, "highest_NQR_line_MHz": 3.97}, "As1": {"Vzz_1e21_V_per_m2": -12.5, "asymmetry": 0.0, "Vzz_axis": "along c", "isotope": "75As", "quadrupole_coupling_size_MHz": 94.3, "highest_NQR_line_MHz": 47.1}, "As2": {"Vzz_1e21_V_per_m2": -14.8, "asymmetry": 0.0, "Vzz_axis": "along c", "isotope": "75As", "quadrupole_coupling_size_MHz": 111, "highest_NQR_line_MHz": 55.7}, "As3": {"Vzz_1e21_V_per_m2": 10.9, "asymmetry": 0.55, "Vzz_axis": "at right angles to c", "isotope": "75As", "quadrupole_coupling_size_MHz": 82.2, "highest_NQR_line_MHz": 43.1}}}, "structure": {"cell": {"a": 4.132, "c": 10.097}, "sites": [["Ca", "2g", 0, 0.5, 0.2711], ["Nb", "1a", 0, 0, 0], ["Ni", "1b", 0.5, 0.5, 0], ["Ni", "2g", 0, 0.5, 0.6149], ["As", "1c", 0.5, 0.5, 0.5], ["As", "1d", 0, 0, 0.5], ["As", "2g", 0, 0.5, 0.8511]], "relaxed_in": "r²SCAN", "starting_structure": "a calculated one from the Alexandria database"}, "ground_state": {"method": "r²SCAN", "program": "our DFT code", "energy_above_hull_meV_per_atom": 80, "magnetic_order": "none"}, "notes_on_the_results": {"notes": ["By Löwdin's projections, As1's p orbital along the axis of Vzz holds 1.41 electrons, and the two across it 1.15 each on average; As2's p orbital along the axis of Vzz holds 1.42 electrons, and the two across it 1.14 each on average; As3's p orbital along the axis of Vzz holds 1.26 electrons, and the two across it 1.32 each on average. These counts move charge from anions to cations, so they compare only between sites with like neighbours, and to about 0.03 electron. In our tests such counts followed large changes of a gradient, but not always those of about 10%.", "The gradient at Ni1 and Ni2 is less sure than the known error says. In our repeats of gradients over 0.3 × 10²¹ V/m² that passed our other checks, our DFT code's and VASP's sizes differed by over a quarter at 17 of 48 sites of Ni and 12 of 44 of Ir, against 4% of all others.", "At Ca, Nb, Ni1 and Ni2, a coarser mesh of k-points may change the gradient by up to a quarter, or by 0.04 × 10²¹ V/m² where it is small.", "Where the asymmetry is near 1, Vzz's sign and axis say little."]}, "run_times": {"this_property": ["Our DFT code, r²SCAN single point with electric field gradients, 2 runs (10 atoms): 31 s (1,152 k-points) and 67 s (2,312 k-points) on 16 vCPUs (Intel Xeon).", "Our DFT code, r²SCAN single point (10 atoms, 576 k-points): 2.6 min on 4 vCPUs (Intel Xeon).", "Together these used 37 vCPU-minutes."]}}